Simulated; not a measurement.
{"formula": "Mg3Al2Si3O12", "space_group": "Ia-3d", "property": "the elastic constants, and the bulk, shear and Young's moduli, in a hybrid", "method": {"name": "small strains in a hybrid, starting from the crystal as relaxed in r²SCANh", "program": "dft", "run_in": "r²SCANh", "as_run": ["The DFT code strained the relaxed crystal in r²SCANh. Its stresses are corrected for a coarse k-mesh by runs of r²SCAN."], "in_general": "The crystal is strained slightly along each independent direction, in the hybrid that relaxed it and its own magnetic order. Each cell's atoms are relaxed on a coarse k-mesh, and r²SCAN's change of stress on a fine one corrects for that, except in a magnetic or correlated insulator, or where a strain nearly closes r²SCAN's gap. The moduli are Hill's means at 0 K. The DFT code relaxes the crystal and each strained cell's atoms, and gives the stresses. Our own scripts combine them and fit the constants."}, "notes": ["The DFT code strained the relaxed crystal in r²SCANh. Its stresses are corrected for a coarse k-mesh by runs of r²SCAN."], "values": {"bulk_modulus_in_GPa": 179, "shear_modulus_in_GPa": 96, "Young's_modulus_in_GPa": 244}, "structure": {"cell": {"a": 11.42}, "sites": [["Mg", "24c", 0.125, 0, 0.25], ["Al", "16a", 0, 0, 0], ["Si", "24d", 0.375, 0, 0.25], ["O", "96h", 0.033, 0.5506, 0.3467]], "relaxed_in": "r²SCANh", "starting_structure": "a measured one from the Crystallography Open Database"}, "notes_on_the_results": {"notes": ["Elastic constants in GPa (atoms relaxed under strains of about 1%): C₁₁ = 308, C₁₂ = 114, C₄₄ = 95.1.", "A polycrystal, by Hill's mean: bulk modulus 179 GPa, shear modulus 95.8 GPa, Young's modulus 244 GPa, Poisson's ratio 0.27.", "Held at the hybrid's lattice and not its own, and with its atoms relaxed, r²SCAN gives a bulk modulus of 181 GPa and a shear modulus of 96.2 GPa."]}, "run_times": {"this_calculation": ["r²SCAN relaxation in a fixed cell for the elastic constants, 3 runs (80 atoms, 3×3×3 k-mesh): from 24 s (4 steps) to 74 s (5 steps) on 16 vCPUs, summing to 2.1 min.", "r²SCANh relaxation in a fixed cell for the elastic constants, 2 runs (80 atoms, 2 k-points, 3 steps): 15 to 22 s each on 16 vCPUs.", "r²SCAN single point for the elastic constants, 2 runs (80 atoms, 2 k-points): 9 s each on 4 vCPUs (AMD EPYC).", "r²SCAN single point for the elastic constants, 2 runs (80 atoms, 3×3×3 k-mesh): 16 to 28 s each on 16 vCPUs.", "Together these used 57 vCPU-minutes."]}}